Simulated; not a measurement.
{"fragment": "cyclo[C(CH2CH3)(O)CHCCHCH]", "formula": "C7H8O", "face": "Ir(100)", "about": "Part of a network of reactions for the thermal atomic layer deposition of Ir on itself. The slab was cut from the crystal at rev-vdW-DF2's lattice (a = 3.859 Å), and is 7.7 Å thick, with its lowest 60% of atoms held. In rev-vdW-DF2 its surface energy is 22% above that of the lowest face that was tried, (111). In rev-vdW-DF2's tests of this slab with Cl, CO and an adatom, a finer k-mesh than the energies' moved an energy of adsorption by up to 0.009 eV (0.5%), a wider cell (where the site was the same) by 0.02 eV (0.9%), and more held layers by 0.06 eV (3.3%), where the percentages are of those energies' mean size. This face is as it was cut. A real clean Ir(100) takes on a denser, nearly hexagonal top layer, which many adsorbates undo, and which wasn't calculated.", "method": "Plane-wave PAW DFT. rev-vdW-DF2 made the structures and vibrations, from starts that learned potentials proposed, and r²SCAN+rVV10, optB88-vdW and RPBE are single points on those structures. optB88-vdW is close kin to rev-vdW-DF2, so their agreement shows little, and RPBE has no dispersion, so it binds large fragments too weakly. A star marks what is adsorbed. Each fragment is alone in its cell on a clean face, where a film that grows is crowded and rough. Energies are electronic, with no zero-point energy unless they say so. The slab is Ir80, with its lowest 48 atoms held, in a cell of 1.19 nm² by 27.5 Å, with a dipole correction. Its k-mesh is 2×2 shifted for structures and 3×3 shifted for energies, which are extrapolated from a Gaussian smearing of 0.2 eV. Each energy had a search for lower electronic states. rev-vdW-DF2's also tested for a magnet, and the other methods have spin only where it found one. Free molecules and solids were relaxed in rev-vdW-DF2 too, in cells and meshes of their own, and each method has one cutoff for them and the slab. Atoms count as bonded within 1.22 times the sum of their covalent radii plus 0.1 Å, and hollows of different stacking aren't told apart. Wavenumbers are with the slab held still, so by the reduced mass the stretch of a bond to one of its atoms is too low, by up to about half where that atom is much the lighter.", "search": "The learned potential PET-MAD relaxed 112 starts, which were made by docking it at random sites. It then tried 96 changes to the lowest. Another learned potential relaxed 144 more starts. DFT relaxed 3 of the proposed structures.", "known_errors": ["Against 9 binding energies of H, O and small molecules on Ru, Rh and Ir, derived from measurements, the mean absolute error was 0.33 eV (29% of the mean size) in rev-vdW-DF2, 0.49 (43%) in r²SCAN+rVV10, 0.33 (29%) in optB88-vdW and 0.29 (25%) in RPBE. In rev-vdW-DF2, all of them were too strong. RPBE's error is mostly that of NH₃ and two alkanes, which it binds too weakly or not at all. In rev-vdW-DF2, 7 differences between them of over 0.2 eV (0.61 on average) were 25% off, and 100% had the right sign. So rev-vdW-DF2 missed our pass mark (0.2 eV and 25%, with differences under 50% off and 85% right in sign). Trends between faces are barely tested. No measured case had a halogen, a precursor or a large ligand, or was on Mo or a compound.", "A random 75 early fragments were searched again, about three times as hard and from another seed. In rev-vdW-DF2 that found a state over 0.1 eV lower (3% of a mean formation energy) in 6 of them, by at most 0.8 eV. The larger ones among them had had about 50 to 65 starts on PET-MAD, where later ones have 112."], "first_starts_that_became_something_else_on_PET-MAD": {"[CH3][CH2][C]12[CH][C][CH][CH]1[O]2*": 7, "CH3CH2C(O)CHCHCCH*": 6, "cyclo[C(CH2CH3)(O)CCHCCH]* + H*": 4, "CH3CH2C(O)CHCCHCH*": 4, "others": 8}, "formation_energy_eV": {"reaction": "7 CH4(g) + H2O(g) → cyclo[C(CH2CH3)(O)CHCCHCH]* + 11 H2(g)", "rev-vdW-DF2": 5.84, "r²SCAN+rVV10": 6.42, "optB88-vdW": 5.93, "RPBE": 8.7, "range": "2.86 eV, 43% of their mean size (0.58 eV without RPBE)", "signs": "agree"}, "in_rev-vdW-DF2": {"bonded": "O to 2 Ir; C to 1 Ir (×2); C to 2 Ir (×2)", "bonds_to_the_slab_Å": {"O9–Ir(s)": [2.11, 2.21], "C10–Ir(s)": [2.07], "C12–Ir(s)": [2.09, 2.2], "C13–Ir(s)": [2.22, 2.48], "C15–Ir(s)": [2.09]}, "own_bonds_Å": {"C1–C5": 1.53, "C5–C8": 1.53, "C8–O9": 1.5, "C8–C10": 1.56, "C10–C12": 1.48, "C12–C13": 1.49, "C8–C15": 1.53, "C13–C15": 1.46}, "bader_charge_e": -0.75, "bader_charges_e": {"C1": 0.03, "C5": 0.06, "C8": 0.41, "O9": -0.88, "C10": -0.11, "C12": -0.21, "C13": -0.17, "C15": -0.1}, "work_function_eV": {"clean": 5.81, "with_it": 4.89}, "d_band_centre_of_the_bonded_atoms_when_clean_eV": -2.02, "largest_move_of_a_slab_atom_Å": 0.17, "wavenumbers_cm-1": "82 93 149 169 207 257 277 314 360 367 452 501 504 577 598 634 707 728 773 790 810 864 908 935 943 983 1025 1049 1081 1096 1131 1193 1221 1252 1275 1311 1364 1418 1448 1453 2890 2925 2953 2962 3014 3029 3058 3064", "structure_Å": "C1 0.00 0.00 4.24; H2 0.01 -0.26 5.31; H3 -0.02 -0.93 3.65; H4 -0.94 0.54 4.04; C5 1.23 0.84 3.90; H6 1.26 1.76 4.51; H7 2.15 0.27 4.12; C8 1.31 1.26 2.43; O9 1.33 -0.02 1.66; C10 0.17 2.25 2.03; H11 -0.79 2.18 2.53; C12 0.73 3.54 1.57; C13 2.20 3.46 1.79; H14 2.75 4.31 2.23; C15 2.57 2.08 2.13; H16 3.47 1.86 2.70; Ir(s) 2.82 -0.45 0.09; Ir(s) 0.00 -0.45 0.07; Ir(s) 0.01 2.22 -0.04; Ir(s) 0.08 4.95 0.17; Ir(s) 2.87 2.25 0.06; Ir(s) 2.86 5.06 0.02"}, "run_times": ["a search for a fragment's poses with the learned potential PET-MAD (96 atoms): 916 s on 16 vCPUs (Intel Xeon).", "relaxations with a learned potential, and not DFT (96 atoms): 17 s on one shared H100.", "rev-vdW-DF2 relaxation of a slab, 4 runs (80 to 96 atoms): 58 to 351 s each on 16 vCPUs (AMD EPYC, Intel Xeon).", "rev-vdW-DF2 single point on a slab, with a search for lower electronic states, 3 runs (80 to 96 atoms): 70 to 1,782 s each on 16 vCPUs (AMD EPYC, Intel Xeon).", "r²SCAN+rVV10 single point on a slab, with a search for lower electronic states, 2 runs (80 to 96 atoms): 261 to 565 s each on 16 vCPUs (AMD EPYC, Intel Xeon).", "optB88-vdW single point on a slab, with a search for lower electronic states, 2 runs (80 to 96 atoms): 65 to 89 s each on 16 vCPUs (AMD EPYC).", "RPBE single point on a slab, with a search for lower electronic states, 2 runs (80 to 96 atoms): 49 to 66 s each on 16 vCPUs (AMD EPYC).", "rev-vdW-DF2 force constants of an adsorbate by finite differences in the DFT code, 3 runs (96 atoms): 817 to 983 s each on 16 vCPUs (AMD EPYC, Intel Xeon)."]}